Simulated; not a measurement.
{"formula": "LaPtCu4", "space_group": "P-6m2", "property": "electric field gradients and quadrupole couplings", "method": {"name": "r²SCAN", "program": "dft", "known_error": "These runs use's own PAW data, which differ from the ground state's."}, "notes": ["The gradients are for atoms at rest. Vzz is the tensor's principal value of largest size. A coupling is the size of eQVzz/h, for the isotope's tabulated quadrupole moment Q (Stone, IAEA, INDC(NDS)-0833, 2021). A site's number counts its element's sites in the structure's order.", "Spin–orbit coupling is left out, which can move the gradients at and beside Pt. In our tests it moved some heavy elements' by next to nothing, and Bi's in Bi₂Se₃ by over half.", "At La, Cu1 and Cu2, a coarser mesh of k-points may change the gradient by up to a quarter, or by 0.04 × 10²¹ V/m² where it is small.", "We haven't compared a gradient at Pt with measurement, so the known error doesn't cover it."], "values": {"sites": {"La": {"Vzz_1e21_V_per_m2": 15.6, "asymmetry": 0.0, "isotope": "139La", "quadrupole_coupling_size_MHz": 77.9, "highest_NQR_line_MHz": 16.7}, "Pt": {"Vzz_1e21_V_per_m2": -14.9, "asymmetry": 0.0, "Vzz_axis": "along c"}, "Cu1": {"Vzz_1e21_V_per_m2": -4.0, "asymmetry": 0.0, "isotope": "63Cu", "quadrupole_coupling_size_MHz": 21.3, "highest_NQR_line_MHz": 10.6}, "Cu2": {"Vzz_1e21_V_per_m2": 6.26, "asymmetry": 0.29, "isotope": "63Cu", "quadrupole_coupling_size_MHz": 33.3, "highest_NQR_line_MHz": 16.9}}}, "structure": {"cell": {"a": 5.184, "c": 4.178}, "sites": [["La", "1a", 0, 0, 0], ["Pt", "1c", "1/3", "2/3", 0], ["Cu", "1e", "2/3", "1/3", 0], ["Cu", "3k", 0.5039, 0.4961, 0.5]], "relaxed_in": "r²SCAN", "starting_structure": "a guess, made by putting other elements into a structure that a learned potential had relaxed, and scaling its cell"}, "ground_state": {"method": "r²SCAN", "program": "dft", "energy_above_hull_meV_per_atom": 46, "magnetic_order": "none"}, "notes_on_the_results": {"notes": ["By Löwdin's projections in the DFT code, Pt's d orbitals hold 9.11 electrons, and dxy + dx²−y² − (dxz + dyz)/2 − dz² is +0.03, with z along the axis of Vzz. These counts move charge from anions to cations, so they compare only between sites with like neighbours, and to about 0.03 electron. A positive imbalance makes Vzz more positive, but uneven p orbitals, which aren't counted, often outweigh it.", "The gradient at Pt is what is left of large parts that cancel."]}, "run_times": {"this_property": ["r²SCAN single point with electric field gradients (6 atoms, 5,120 k-points): 52 s on 4 vCPUs (Intel Xeon).", "r²SCAN single point with electric field gradients on a coarser k-mesh as a check (6 atoms, 2,160 k-points): 31 s on 4 vCPUs (Intel Xeon).", "r²SCAN single point (6 atoms, 1,200 k-points): 35 s on 4 vCPUs (AMD EPYC).", "Together these used 7.9 vCPU-minutes."]}}